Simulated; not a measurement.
{"formula": "Zr3TiN4", "space_group": "R-3m", "property": "plasma frequency and Fermi velocity", "method": {"name": "r²SCAN", "program": "The DFT code and BoltzTraP2 26.3.1", "known_error": "In our tests on 28 metals, its plasma frequencies missed the measured ones by 13% in the median and were mostly too high, most of all in the magnets Fe and FeSn, at 1.7 and 2.6 times the measured."}, "notes": ["BoltzTraP2 interpolated the bands from 1909 irreducible k-points. The sums over the Fermi surface are at 300 K, without spin–orbit coupling. The plasma frequency is Drude's, unscreened. All electrons are taken to have one mean free path λ, which isn't calculated. Correlations that make electrons heavier are left out."], "structure": {"cell": {"a": 3.188, "c": 31.149}, "sites": [["Zr", "3a", 0, 0, 0], ["Zr", "6c", 0, 0, 0.2471], ["Ti", "3b", 0, 0, 0.5], ["N", "6c", 0, 0, 0.1288], ["N", "6c", 0, 0, 0.3766]], "relaxed_in": "r²SCAN", "starting_structure": "a calculated one from the Alexandria database"}, "values": {"plasma_frequency_eV": 6.79, "rms_fermi_velocity_1e5_m_per_s": 7.66, "resistivity_times_mean_free_path_1e-16_ohm_m2": 8.7, "lowest_plasma_frequency_eV": 6.71, "highest_plasma_frequency_eV": 6.94, "resistivity_times_mean_free_path_along_best_axis_1e-16_ohm_m2": 8.65, "resistivity_times_mean_free_path_along_worst_axis_1e-16_ohm_m2": 8.73}, "ground_state": {"method": "r²SCAN", "program": "dft", "energy_above_hull_meV_per_atom": 48, "magnetic_order": "none"}, "notes_on_the_results": {"notes": ["The plasma frequency is 6.71 eV in the ab plane and 6.94 along c, with a root mean square of 6.79.", "The resistivity times λ is 8.73 × 10⁻¹⁶ Ω m² in the ab plane and 8.65 along c, with a harmonic mean of 8.70."]}, "run_times": {"this_property": ["r²SCAN single point with band energies, 2 runs (8 atoms, 432 k-points): 7 s (bands at 111 k-points) and 15 s (bands at 264 k-points) on 4 vCPUs (AMD EPYC).", "r²SCAN single point with band energies, 5 runs (8 atoms, 432 k-points): from 7 s (bands at 320 k-points) to 13 s (bands at 1,909 k-points) on 16 vCPUs (AMD EPYC), summing to 44 s.", "BoltzTraP2, band interpolation and Boltzmann transport, 4 runs (8 atoms, 6 bands): from 13 s (111 irreducible k-points) to 30 s (1,909 irreducible k-points) on 4 vCPUs (Intel Xeon), summing to 72 s.", "Together these used 18 vCPU-minutes."]}}